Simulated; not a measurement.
{"formula": "Rb2NaLiSe2", "space_group": "Ibam", "property": "relaxed structure and formation energy", "method": {"name": "r²SCAN+rVV10", "program": "dft"}, "notes": ["A learned potential took the relaxation's first steps, and DFT finished it. No distortion of lower symmetry was looked for, except any that an order of spins or orbitals brings, so the crystal may be unstable against one.", "The hull is built from a list of measured and predicted phases of these elements, in the same method. Most of those were relaxed by a learned potential and then loosely by DFT, which in a few left the potential's cell as it was.", "The formation energy is relative to bcc Rb, bcc Na, bcc Li and trigonal Se.", "Our list of phases has no other structure of this formula, so none was compared.", "The gap in r²SCAN+rVV10 is typically 20 to 30% too narrow, by our tests."], "values": {"formation_energy_eV_per_atom": -1.342, "energy_above_hull_meV_per_atom": 10, "cohesive_energy_eV_per_atom": 2.98, "band_gap_eV": 2.75, "gap_is_direct": false, "least_direct_gap_eV": 2.82, "density_g_per_cm3": 3.52, "volume_Å3_per_atom": 28.19, "magnetic_order": "none", "dimensions_of_bonding": 3, "is_polar": false, "nearest_neighbours_Å": {"Li–Se": 2.71, "Na–Se": 2.87, "Rb–Se": 3.42}, "neighbours": {"Rb": "5 Se at 3.42 to 3.66 Å, 2 Na at 3.51 Å and 2 Li at 3.52 Å [1 more Se at 4.07 Å]", "Na": "4 Se at 2.87 Å [NaSe₄ tetrahedron, angles 102 to 118°]", "Li": "4 Se at 2.71 Å [LiSe₄ tetrahedron, angles 104 to 114°]", "Se": "2 Li at 2.71 Å, 2 Na at 2.87 Å and 5 Rb at 3.42 to 3.66 Å"}, "shortest_distances_of_other_pairs_Å": {"Na–Na": 3.34, "Li–Li": 3.34, "Na–Li": 3.36}, "lowest_mixture_of_other_formulas": [{"formula": "RbLiSe", "space_group": "P4/nmm", "share_of_atoms": 0.5, "formation_energy_eV_per_atom": -1.394, "structure_is_from": "the Materials Project"}, {"formula": "RbNaSe", "space_group": "P4/nmm", "share_of_atoms": 0.5, "formation_energy_eV_per_atom": -1.309, "structure_is_by_analogy": true}], "energy_above_that_mixture_meV_per_atom": 10}, "structure": {"cell": {"a": 6.714, "b": 15.108, "c": 6.67}, "sites": [["Rb", "8j", 0.2515, 0.328, 0], ["Na", "4a", 0, 0, 0.25], ["Li", "4b", 0.5, 0, 0.25], ["Se", "8j", 0.23, 0.5973, 0]], "relaxed_in": "r²SCAN+rVV10", "before_relaxation": {"source": "a calculated one from the Alexandria database", "space_group": "Ibam", "cell": {"a": 6.817, "b": 15.438, "c": 6.759}, "sites": [["Rb", "8j", 0.2486, 0.3288, 0], ["Na", "4a", 0, 0, 0.25], ["Li", "4b", 0.5, 0, 0.25], ["Se", "8j", 0.2291, 0.597, 0]]}}, "notes_on_the_results": {"notes": ["Through its 4 Se, Na shares edges with 2 Na and 2 Li, and corners with 4 Li. Through its 4 Se, Li shares edges with 2 Na and 2 Li, and corners with 4 Na. That count leaves out Rb.", "No moments survive from a start with parallel spins.", "The band gap is indirect, from the zone-boundary point k = (0, 1, 0) to Γ. The least direct gap lies at Γ. Here k is in the reciprocal axes of the conventional cell."], "on_the_method": {"known_error": "On compounds with a large volume per atom in our tests, it missed measured formation enthalpies by 0.06 eV per atom and volumes by 1.7% on average. Its competing phases and elements may have used any of our builds. Put on one zero, their energies agreed within 0.13 meV per atom in nine of ten, but about one magnetic run in fifty ended in another state."}}, "run_times": {"relaxation_and_ground_state": ["The learned potential PET-MAD, first guess at the structure, which DFT may not use (12 atoms): 9 s on 4 vCPUs (AMD EPYC).", "r²SCAN+rVV10 single point, 2 runs (12 atoms): 14 s (120 k-points) and 21 s (32 k-points, spin-polarised) on 4 vCPUs (Intel Xeon).", "r²SCAN+rVV10 relaxation (12 atoms, 32 k-points, 5 steps): 15 s on 4 vCPUs (Intel Xeon).", "r²SCAN+rVV10 single point with band energies (12 atoms, 32 k-points, bands at 60 k-points): 9 s on 16 vCPUs (Intel Xeon).", "r²SCAN+rVV10 single point with band energies (12 atoms, 32 k-points, bands at 16 k-points): 20 s on 4 vCPUs (Intel Xeon).", "Together these used 7.7 vCPU-minutes."]}}